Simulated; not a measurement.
{"formula": "NaIn2PaBr8", "space_group": "P2/m", "property": "band gap", "method": {"name": "HSE06, without phonons or spin–orbit coupling, but for the values that name the coupling", "program": "dft", "known_error": "In our three tests on gaps that end in an empty f level, HSE06 without spin–orbit coupling lay 0 to 1.1 eV above the measured optical gap."}, "notes": ["The change that spin–orbit coupling makes to the gap is from HSE06 made self-consistent with it.", "Coordinates of k are in the reciprocal axes of the conventional cell.", "The remaining notes are on the crystal's structure and ground state.", "Few compounds of Pa have been made, so a missing competing phase is likelier than usual."], "values": {"band_gap_eV": 1.32, "gap_type": "indirect, but nearly direct", "valence_top_at": "zone-boundary point k = (0.5, 0, 0)", "conduction_bottom_at": "zone-boundary point k = (0.5, 0, −0.5)", "least_direct_gap_eV": 1.33, "least_direct_gap_at": "zone-boundary point k = (0.5, 0, 0)", "band_gap_with_spin_orbit_eV": 1.13, "gap_type_with_spin_orbit": "direct, or nearly so", "least_direct_gap_with_spin_orbit_eV": 1.13}, "structure": {"cell": {"a": 6.828, "b": 8.527, "c": 7.433, "beta": 90.65}, "sites": [["Na", "1a", 0, 0, 0], ["In", "2l", 0.5, 0.2409, 0.5], ["Pa", "1b", 0, 0.5, 0], ["Br", "2m", 0.2547, 0, 0.3294], ["Br", "2n", 0.1823, 0.5, 0.3207], ["Br", "4o", 0.2478, 0.2711, 0.8793]], "relaxed_in": "r²SCAN+rVV10", "starting_structure": "a calculated one from the Alexandria database"}, "ground_state": {"method": "r²SCAN+rVV10", "program": "dft", "energy_above_hull_meV_per_atom": 83, "band_gap_eV": 0.47, "band_gap_with_spin_orbit_eV": 0.34, "magnetic_order": "none"}, "notes_on_the_results": {"notes": ["The coupling changes the ground state's gap by at most a third, and on average narrows its direct gaps by under a third of the least one, so the bands are taken not to be inverted by it."]}, "run_times": {"this_property": ["HSE06 single point with band energies (12 atoms, 36 k-points, bands at 6 k-points): 2.9 min on 32 vCPUs (Intel Xeon).", "HSE06 single point with band energies, 2 runs (12 atoms): 65 s (8 k-points, bands at 4 k-points) and 2.4 min (3×3×3 k-mesh, bands at 7 k-points) on 16 vCPUs (Intel Xeon).", "HSE06+SOC single point with band energies (12 atoms, 3×3×3 k-mesh, bands at 3 k-points): 8.1 min on 32 vCPUs (Intel Xeon).", "Together these used 6.8 vCPU-hours."]}}